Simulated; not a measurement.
{"formula": "Y3Al5O12", "space_group": "Ia-3d", "property": "a dopant's or impurity's charge states, levels and formation energy", "of": {"defect": "Hf on Y's site"}, "series": ["Guests on Y's site in Y3Al5O12 (Ia-3d)", "Hf on Y's site in different crystals"], "results": {"r²SCAN": {"method": {"name": "r²SCAN supercell at one k-point, searched from several starting structures in PBEsol, corrected for its size, and set against HSE06's band edges, with the energies of the states that are stable or nearly so from a larger supercell of 160 atoms", "program": "VASP 6.6.1 for the supercells and the alignment of the band edges, and our DFT code for the host's permittivities, gap in HSE06 and competing phases, with our own scripts for the search, the relaxations and the size correction", "known_error": "As it's run here, against 33 measured levels of 4d and 5d metals on a site (21 in Si or Ge), this method was 0.18 eV off on average, or 14% of the gap (35% at worst), and mostly too high, where guessing mid-gap is 26% off. Any that it didn't find in the gap (5) count as at its edge. That passed our mark. As it's run here, 16 levels of single donors were 0.12 eV from measured ones on average, or 39% of their mean depth. It gave no value for 4 more, which may be the harder ones. The tests of the method as it's run here weren't blind: the calculation, and our rules for which values count, were refined after results on those cases had been seen, though nothing was fitted to them. With earlier builds and no larger supercell, a blind test missed our pass mark on 20 donors, whose depths were 0.15 eV from measured ones on average (75% of the mean depth). Formation energies were checked only for 8 interstitial 3d metals in Si, and were 0.43 eV (16%) from measured ones on average, and mostly too low.", "formation_energies": "They are VASP's, all raised by 0.14 eV, which is our DFT code's difference from it on single points at a charge of +1, each with its own elements. That is because VASP's PAW files here are lighter."}, "values": {"host_band_gap_in_HSE06_eV": 6.25, "stable_charges": [1, 0], "further_charges_may_be_stable": true, "transition_levels": [{"charges": "+1/0", "above_valence_band_eV": null, "below_conduction_band_eV": null}], "formation_energy_with_fermi_level_at_valence_band_top_eV": {"+1": -4.15, "0": null, "-1": 7.67}, "formation_energy_with_fermi_level_in_mid_gap_eV": -1.03, "growth_for_these_energies": {"favours_the_defect": "most", "chemical_potentials_from_elements_at_0_K_eV": {"Hf": -0.85, "Y": -2.16}, "in_equilibrium_with": ["solid HfAl₂ from the Materials Project", "solid Al₂O₃ from the Materials Project", "solid HfO₂ from the Materials Project"]}, "unpaired_electrons": {"+1": 0, "0": 1}}, "bader_charges": {"method": "Bader's partition of r²SCAN's density in our DFT code, on VASP's structures and spins, in units of e. They are usually much smaller than formal charges.", "by_the_cell's_charge": {"+1": {"guest": 2.76, "atom_that_it_replaces": 2.25, "nearest_neighbours": [{"element": "O", "count": 8, "mean_charge": -1.6, "in_the_perfect_crystal": -1.64}]}}}, "second_code": {"method": "Our DFT code repeated the stable states in r²SCAN as single points on VASP's structures and spins, with its own PAW files and its own energies of the elements. It then searched each for a lower electronic state, with the spin free and the atoms held. The structures, the band edges, any change in a larger supercell and any hydrogen-like estimate are taken from the first calculation, so those aren't checked. For a localised carrier only the closed shell at its structure was repeated, since its energy is taken from that.", "formation_energy_from_the_elements_in_mid_gap": {"VASP_eV": 0.14, "dft_eV": 0.28, "difference_as_percent": 101.4}, "search_by_charge": {"+1": "It found no state more than 0.05 eV lower."}}}, "HSE06": {"method": {"name": "HSE06 supercell at one k-point, with the atoms relaxed from where r²SCAN left them after a search in PBEsol, and also from where the other hybrid did, and corrected for its size, with r²SCAN's changes of energy in a larger supercell of 160 atoms", "program": "Our DFT code, after the semilocal runs in VASP 6.6.1, with our own scripts for the search, the relaxations and the size correction", "known_error": "As it's run here, against 33 measured levels of 4d and 5d metals on a site (21 in Si or Ge), this method was 0.12 eV off on average, or 10% of the gap (32% at worst), and mostly too high, where guessing mid-gap is 26% off. Any that it didn't find in the gap (6) count as at its edge. That passed our mark. As it's run here, 19 levels of single donors were 0.10 eV from measured ones on average, or 32% of their mean depth. It gave no value for 1 more, which may be the harder ones. The tests of the method as it's run here weren't blind: the calculation, and our rules for which values count, were refined after results on those cases had been seen, though nothing was fitted to them. With an earlier build of VASP, no larger supercell and the atoms held, a blind test missed our pass mark on 20 donors, whose depths were 0.13 eV from measured ones on average (59% of the mean depth)."}, "values": {"host_band_gap_eV": 6.28, "stable_charges": [1, 0], "further_charges_may_be_stable": true, "transition_levels": [{"charges": "+1/0", "above_valence_band_eV": 5.48, "below_conduction_band_eV": 0.81}], "capture_of_a_carrier": {"charge_before": 0, "captures": "hole", "zero_phonon_line_eV": 5.48, "relaxation_energy_eV": 0.99, "mean_phonon_energy_meV": 72, "huang_rhys_factor": 13.7, "classical_barrier_to_nonradiative_capture_eV": 5.06, "emission_peak_if_radiative_eV": 4.48, "emission_width_at_300_K_eV": 0.67}}}, "DD-RSH-CAM": {"method": {"name": "DD-RSH-CAM supercell at one k-point, with the atoms relaxed from where r²SCAN left them after a search in PBEsol, and also from where the other hybrid did, and corrected for its size, with r²SCAN's changes of energy in a larger supercell of 160 atoms", "program": "Our DFT code, after the semilocal runs in VASP 6.6.1, with our own scripts for the search, the relaxations and the size correction", "known_error": "As it's run here, against 31 measured levels of 4d and 5d metals on a site (21 in Si or Ge), this method was 0.17 eV off on average, or 13% of the gap (32% at worst), and mostly too high, where guessing mid-gap is 25% off. Any that it didn't find in the gap (6) count as at its edge. That passed our mark. It gave no value for 2 more. As it's run here, 20 levels of single donors were 0.15 eV from measured ones on average, or 50% of their mean depth, and mostly too deep. The tests of the method as it's run here weren't blind: the calculation, and our rules for which values count, were refined after results on those cases had been seen, though nothing was fitted to them. With an earlier build of VASP, no larger supercell and the atoms held, a blind test missed our pass mark on 17 donors, whose depths were 0.19 eV from measured ones on average (79% of the mean depth)."}, "values": {"host_band_gap_eV": 8.08, "stable_charges": [1, 0, -1], "further_charges_may_be_stable": true, "transition_levels": [{"charges": "+1/0", "above_valence_band_eV": 6.68, "below_conduction_band_eV": 1.4}, {"charges": "0/-1", "above_valence_band_eV": 7.64, "below_conduction_band_eV": 0.44}], "capture_of_a_carrier": {"charge_before": 0, "captures": "hole", "zero_phonon_line_eV": 6.68, "relaxation_energy_eV": 1.09, "mean_phonon_energy_meV": 75, "huang_rhys_factor": 14.6, "classical_barrier_to_nonradiative_capture_eV": 7.18, "emission_peak_if_radiative_eV": 5.59, "emission_width_at_300_K_eV": 0.71}}}}, "agreement": "The functionals r²SCAN, HSE06 and DD-RSH-CAM agree that this defect can turn positive (a donor level), but not on whether it can also turn negative (an acceptor level): in r²SCAN and HSE06 it is stable at a charge of +1 and 0; in DD-RSH-CAM at +1, 0 and −1. A level counts here however deep it is, and needn't dope the crystal. Further charges may be stable in each. The one level that can be compared is (+1/0): HSE06 and DD-RSH-CAM put it 87% and 83% of the way up their gaps, and differ by 4% of the gap. Levels that aren't settled in r²SCAN are left out of this comparison, and may differ more. These results aren't independent: the hybrids start from r²SCAN's structures and spins, or from each other's, and try no other charge, and r²SCAN takes HSE06's band edges.", "formation_energy_from_the_elements_in_mid_gap": {"about": "The guest comes from its element at 0 K, and any atom that it replaces returns to its own, so no compound limits their chemical potentials. The Fermi level is in the middle of HSE06's gap, and each method has its own lowest charge there. The elements have r²SCAN's structures and magnetic orders in each method, but for weak moments and moves worth under 0.05 eV, and any change that r²SCAN found in a larger supercell is added in each. Unless it's noted otherwise, the r²SCAN and rev-vdW-DF2 values are VASP's, shifted by our DFT code's difference from it on single points in r²SCAN. The HSE06 value comes from the same code and supercells as its levels, with no dispersion forces. The rev-vdW-DF2 value comes from single points in VASP on r²SCAN's structures and spins, at each charge within 0.5 eV of the lowest in r²SCAN. HSE06's and rev-vdW-DF2's formation energies haven't been checked against measurements. HSE06's value rests on elemental Hf and Y, and a hybrid is poorly suited to a metal with partly filled d bands.", "r²SCAN": {"program": "VASP, shifted towards our DFT code", "charge": 1, "energy_eV": 0.28}, "HSE06": {"program": "our DFT code", "charge": 1, "energy_eV": 0.35, "by_charge_with_fermi_level_at_valence_band_top_eV": {"+1": -2.79, "0": 2.69}}, "rev-vdW-DF2": {"program": "VASP, shifted towards our DFT code", "charge": 1, "energy_eV": 0.32}, "agreement": {"on_the_sign": "they agree", "spread_eV": 0.07, "spread_as_percent_of_the_mean_size": 22}}, "explaining_quantities": {"about": "These are for the first supercell, and the charges that came out stable, except those whose energy is only an estimate. Each functional relaxes from the last one's structure, and stops once it's predicted to gain under 8 meV more (16 in r²SCAN, after its first step), so distances may be a few hundredths of an Å off its own minimum, or still the last one's. One k-point can split bonds that should be equal, by as much as 6% for a soft centre in a narrow gap, and so a splitting of that size doesn't show a real distortion. A guest's move off its site may be false too. Orbitals are Kohn–Sham ones at the supercell's one k-point, which misses the band edges, and count from that functional's own valence-band top with no correction for the cell's charge, so they aren't transition levels. The nearest atoms needn't all be bonded.", "host_band_edges_on_r²SCAN's_structure_with_the_mean_potentials_aligned": {"r²SCAN": {"valence_band_top_eV": 0.0, "conduction_band_bottom_eV": 5.12}, "HSE06": {"valence_band_top_eV": -0.83, "conduction_band_bottom_eV": 5.42}}, "host_static_permittivity_in_r²SCAN_principal_values": [11.2, 11.2, 11.2], "r²SCAN": {"moments_and_shares": "within VASP's atomic spheres", "nearest_atoms_of_the_replaced_atom_Å": {"O": [2.31, 2.31, 2.31, 2.31, 2.44, 2.44, 2.44, 2.44]}, "by_charge": {"+1": {"nearest_atoms_Å": {"O": [2.17, 2.17, 2.17, 2.17, 2.33, 2.33, 2.33, 2.34]}, "guest_off_its_site_Å": 0.0, "largest_move_of_a_host_atom_Å": 0.14, "the_cell's_moment_μB": 0, "highest_filled_orbital": {"eV": -0.12, "percent_on_the_guest": 0}, "lowest_empty_orbital": {"eV": 4.99, "percent_on_the_guest": 59}}, "0": {"is_settled": false, "nearest_atoms_Å": {"O": [2.24, 2.24, 2.24, 2.24, 2.39, 2.39, 2.39, 2.39]}, "guest_off_its_site_Å": 0.0, "largest_move_of_a_host_atom_Å": 0.07, "percent_of_the_trapped_carrier_on_the_guest": 75}}}, "HSE06": {"moments_and_shares": "Hirshfeld's and Voronoi's, in our DFT code", "nearest_atoms_of_the_replaced_atom_Å": {"O": [2.3, 2.3, 2.31, 2.31, 2.44, 2.44, 2.44, 2.44]}, "by_charge": {"+1": {"nearest_atoms_Å": {"O": [2.19, 2.19, 2.19, 2.19, 2.34, 2.34, 2.35, 2.35]}, "guest_off_its_site_Å": 0.0, "largest_move_of_a_host_atom_Å": 0.12, "the_cell's_moment_μB": 0, "highest_filled_orbital": {"eV": -0.13, "percent_on_the_guest": 0}, "lowest_empty_orbital": {"eV": 6.13, "percent_on_the_guest": 40}}, "0": {"nearest_atoms_Å": {"O": [2.25, 2.25, 2.25, 2.25, 2.4, 2.4, 2.4, 2.4]}, "guest_off_its_site_Å": 0.0, "largest_move_of_a_host_atom_Å": 0.07, "the_cell's_moment_μB": 1, "moment_on_the_guest_μB": 0.56, "highest_filled_orbital": {"eV": 5.05, "percent_on_the_guest": 49}, "lowest_empty_orbital": {"eV": 6.53, "percent_on_the_guest": 5}}}}, "DD-RSH-CAM": {"moments_and_shares": "Hirshfeld's and Voronoi's, in our DFT code", "nearest_atoms_of_the_replaced_atom_Å": {"O": [2.3, 2.3, 2.3, 2.3, 2.46, 2.46, 2.46, 2.46]}, "by_charge": {"+1": {"nearest_atoms_Å": {"O": [2.18, 2.18, 2.18, 2.18, 2.35, 2.35, 2.36, 2.36]}, "guest_off_its_site_Å": 0.01, "largest_move_of_a_host_atom_Å": 0.13, "the_cell's_moment_μB": 0, "highest_filled_orbital": {"eV": -0.13, "percent_on_the_guest": 0}, "lowest_empty_orbital": {"eV": 7.99, "percent_on_the_guest": 36}}, "0": {"nearest_atoms_Å": {"O": [2.25, 2.25, 2.25, 2.25, 2.41, 2.41, 2.42, 2.42]}, "guest_off_its_site_Å": 0.01, "largest_move_of_a_host_atom_Å": 0.06, "the_cell's_moment_μB": 1, "moment_on_the_guest_μB": 0.62, "highest_filled_orbital": {"eV": 5.58, "percent_on_the_guest": 55}, "lowest_empty_orbital": {"eV": 8.35, "percent_on_the_guest": 3}}, "-1": {"nearest_atoms_Å": {"O": [2.19, 2.19, 2.28, 2.28, 2.36, 2.36, 2.65, 2.65]}, "guest_off_its_site_Å": 0.27, "largest_move_of_a_host_atom_Å": 0.2, "the_cell's_moment_μB": 0, "highest_filled_orbital": {"eV": 6.12, "percent_on_the_guest": 35}, "lowest_empty_orbital": {"eV": 8.39, "percent_on_the_guest": 0}}}}}, "structure": {"host": {"relaxed_in": "r²SCAN", "relaxed_by": "our DFT code", "cell": {"a": 12.01}, "sites": [["Y", "24c", 0.125, 0, 0.25], ["Al", "16a", 0, 0, 0], ["Al", "24d", 0.375, 0, 0.25], ["O", "96h", 0.0307, 0.0504, 0.649]], "starting_structure": "a measured one from the Crystallography Open Database"}, "defect_in_r²SCAN": {"supercell_vectors_Å": [[6.005, 6.005, -6.005], [6.005, 6.005, 6.005], [6.005, -6.005, -6.005]], "the_16_nearest_atoms_from_the_guest_by_charge_Å": {"+1": [["O", 1.75, 1.16, -0.55], ["O", -1.75, 0.55, -1.16], ["O", 1.75, -1.16, 0.55], ["O", -1.75, -0.55, 1.16], ["O", -0.31, -2.28, -0.37], ["O", 0.31, 0.37, 2.28], ["O", 0.3, -0.37, -2.29], ["O", -0.31, 2.29, 0.37], ["Al", 2.98, 0.0, 0.0], ["Al", -2.98, 0.0, 0.0], ["Al", 1.49, -3.0, -0.01], ["Al", -1.49, 0.01, 3.0], ["Al", 1.49, 3.0, 0.01], ["Al", -1.49, -0.01, -3.0], ["Al", 1.5, 1.5, 2.98], ["Al", -1.5, -2.98, -1.5]], "0, not settled": [["O", -1.82, -0.56, 1.19], ["O", 1.82, -1.19, 0.56], ["O", -1.82, 0.56, -1.19], ["O", 1.82, 1.19, -0.56], ["O", 0.29, 0.4, 2.34], ["O", -0.29, -2.34, -0.4], ["O", -0.29, 2.34, 0.4], ["O", 0.29, -0.4, -2.34], ["Al", -3.0, 0.0, 0.0], ["Al", 3.0, 0.0, 0.0], ["Al", -1.49, -0.01, -2.99], ["Al", 1.49, -2.99, -0.02], ["Al", -1.49, 0.01, 2.99], ["Al", 1.49, 2.99, 0.01], ["Y", 1.48, -1.49, 2.97], ["Y", -1.48, -2.97, 1.49]]}}}, "notes": {"on all the methods": ["Charges from +1 to −1 were calculated, in a supercell of 80 atoms whose images lie 10.4 Å apart. There, at one mean-value k-point, away from Γ, VASP relaxed 15 defect structures with PBEsol, and then, with r²SCAN, the best at each charge that the defect held. A relaxation stops, often at its first step in the second functional, once it is predicted to gain under 4 meV more in the first or 8 meV in the second (16 after its first step), and that gain is counted. One that runs out of steps may have up to 50 meV left. The size correction (after Kumagai and Oba) uses a static permittivity of 11.2. Of the structures in PBEsol, 4 began from random distortions, at a charge of +1. Where PBEsol left other forms near the best there, the lowest few were relaxed in r²SCAN too. That stage found no clearly lower state that is counted.", "Only the nearest neighbours are listed, so longer bonds may be left out.", "Every value leaves out spin–orbit coupling, which in r²SCAN hardly changes the host's gap. It is strong in the 5d shell of Hf, so any level or spin that involves that shell is less sure.", "The host was relaxed with its symmetry kept. On a coarser k-mesh that both codes took, VASP's gap with the supercell's PAW files differs from our DFT code's in HSE06 by +0.012 eV (+0.2%).", "DD-RSH-CAM's share of exact exchange comes from the electronic permittivity in r²SCAN, and wasn't made self-consistent. Fitted to the screening in the random-phase approximation on r²SCAN's bands, its inverse range is 1.45 Å⁻¹.", "The search can still miss a lower structure. In 91 settled defects of a random sample, twelve further random starting structures at each charge that they held lowered the least energy at some Fermi level by over 0.1 eV in 11, in r²SCAN's first supercell. The median of those falls was 0.4 eV (17% of the gap), and the largest 1.9 eV. Counting unstable charges too, 27 of 424 states fell by over 0.1 eV. This record's values include no such further random structures.", "To scale any error here, 0.1 eV is 1.6% of this crystal's gap in HSE06. The tests and other runs of ours that the methods' notes cite mostly used earlier builds of the programs."], "on r²SCAN": ["Aligned by the mean electrostatic potential, HSE06's valence-band top lies 0.83 eV below r²SCAN's, and its conduction-band bottom 0.31 eV above r²SCAN's, whose gap is 5.12 eV with the supercell's settings. Unless it is said below, a deep level stays put while those edges move, so its depth changes by that edge's shift.", "With r²SCAN, VASP also relaxed the states that are stable or nearly so in a larger supercell, of 160 atoms whose images lie 12.0 Å apart, and corrected them likewise. That changed their energies by −0.02 eV at +1 and −0.03 eV at 0 with the electron trapped. The results include those changes, while the structures and the relaxation that follows a capture are the first cell's. Any other charge takes the change of the nearest one that was repeated without a trapped carrier. Counting from the valence-band top, the first cell alone gave (+1/0) at 4.96 eV. Not all of that is settled.", "It isn't known whether the defect can turn negative.", "At a charge of +1, it has 8 O at 2.17 to 2.34 Å, where Y had 8 O at 2.31 to 2.44 Å. At a charge of 0 the defect has the localised electron. 75% of its orbital is on one Hf. The Hf's 8 bonds to O, of 2.17 to 2.34 Å, lengthen by 0.07 Å.", "The following capture's numbers are only for information, and aren't settled, since the energy of one of its two charges isn't. At a charge of 0 the defect can capture a hole from the valence-band top, which frees 4.95 eV. The atoms then move, by 1.4 amu^½ Å in mass-weighted distance, and give 0.92 eV to phonons, so the emission peaks at 4.03 eV. Of that relaxation, 0.43 eV is the correction for the cell's size, mostly for the ions' polarisation beyond it. The motion and its forces are only those within the cell. By the forces that set off that motion, the phonons' mean energy is 74 meV, and so the Huang–Rhys factor is 12. That makes the band 0.62 eV wide at half its height in the cold, and 0.65 eV at 300 K. The two states' parabolas cross 4.4 eV up, which is the classical barrier to capture without light. Any error in HSE06's gap passes into these energies.", "Where Hf has a partly filled d or f shell, its levels are less sure, since r²SCAN misplaces such a shell.", "At a charge of 0 the electron settles deeply on Hf, whose empty levels r²SCAN may put far too low, so that charge's energy and levels aren't settled.", "These numbers aren't settled, and are only for information. With the Fermi level at the valence-band top, the formation energy came out at 0.80 eV at a charge of 0. A localised carrier's energy is from an orbital of the distorted cell without it, and moves with its band edge from r²SCAN to HSE06. Counted from the valence-band top, the runs put the level (+1/0) at 4.95 eV.", "O₂ is taken as no richer than at 1000 K and 1 bar, and all else is at 0 K. With the Fermi level less than 4.15 eV above the valence-band top its energy is below zero, so it would form until it had pushed the Fermi level back.", "HSE06 often makes so wide a gap too narrow, by a few tenths of an eV or, in the widest, by over 2 eV, so levels may lie further from one edge or both than is given, and one just inside the true gap may be missed. The edges' error also passes into the formation energies of charged states, and of those with a shallow or localised carrier.", "The chemical potentials rest on energies at 0 K in r²SCAN, by our DFT code, of the elements, the host and any competing phases, each relaxed within its symmetry and searched for lower magnetic states in small cells. Those phases were picked from lists of known and predicted crystals by earlier calculations and learned potentials' estimates, so one may have been missed. Unmeasured cells that seem to be only the host with a little of the guest weren't counted."], "on HSE06": ["Our DFT code then relaxed the perfect cell and five of the defect's structures in HSE06, on the same lattice. The perfect cell's atoms moved by up to 0.01 Å, which gained 0.02 eV, and the defect's structures were given the same moves beforehand. The valence-band top and the gap of 6.28 eV are HSE06's by our DFT code for the crystal's own cell, whose atoms were relaxed likewise, but on a k-mesh and with its symmetry kept. That widened the gap by 0.03 eV.", "At each structure's end our DFT code searched for a lower electronic state, with the net spin free. The atoms were held in that search, so it can miss a state that is lower only once they have moved. For the states that count it found none more than 0.03 eV lower.", "At a charge of −1 the defect was also relaxed from the structure and spin that it has in DD-RSH-CAM, which gave the state that counts, whose gain on relaxing is from there.", "With r²SCAN, VASP also relaxed the states that are stable or nearly so in a larger supercell, of 160 atoms whose images lie 12.0 Å apart, and corrected them likewise. That changed their energies by −0.02 eV at +1 and −0.03 eV at 0. HSE06 wasn't run in that cell, and its energies at those charges are given the same changes. Any other charge takes the change of the nearest one that was repeated without a trapped carrier. Where its own electron is spread and not trapped, that state takes the change of the one without it.", "As the Fermi level rises through the gap, the defect's charge goes from +1 to 0. (+1/0) lies 5.48 eV above the valence-band top and 0.81 eV below the conduction-band bottom. No negative state was found to be stable in the gap (but no starting structure put a second electron into the first one's distortion).", "Counting from the valence-band top, the study from r²SCAN's energies, in HSE06's gap of 6.25 eV on r²SCAN's structure, has (+1/0) at 4.95 eV. That study's energy at a charge of 0 isn't plain r²SCAN's, whose self-interaction tends to spread a carrier. The trapped electron's energy is taken from its orbital, as calculated in the same structure without that carrier. Not all of that study's levels are settled.", "At a charge of +1, it has 8 O at 2.19 to 2.35 Å, where Y had 8 O at 2.30 to 2.44 Å. At a charge of 0, with one unpaired electron and 56% of the atoms' spin on one Hf, it has 8 O at 2.25 to 2.40 Å, where Y had 8 O at 2.30 to 2.44 Å.", "The defect's own relaxation in HSE06 gained 0.01 eV at +1, 0.01 eV at 0 and 0.01 eV at −1. With self-interaction taken out, the study in r²SCAN traps an electron 1.30 eV from the conduction-band bottom, at a charge of 0. Methods can differ by half an eV or more on such a carrier, even on one structure.", "At a charge of 0 the defect can capture a hole from the valence-band top, which frees 5.48 eV. The atoms then move, by 1.5 amu^½ Å in mass-weighted distance, and give 0.99 eV to phonons, so the emission peaks at 4.48 eV. Of that relaxation, 0.43 eV is the correction for the cell's size, mostly for the ions' polarisation beyond it. The motion and its forces are only those within the cell. By the forces that set off that motion, the phonons' mean energy is 72 meV, and so the Huang–Rhys factor is 14. That makes the band 0.63 eV wide at half its height in the cold, and 0.67 eV at 300 K. The two states' parabolas cross 5.1 eV up, which is the classical barrier to capture without light. Any error in HSE06's gap passes into these energies. Stiff modes rule the phonons' mean energy, so the Huang–Rhys factor is a lower bound. This isn't the light of a transition within Hf's own d or f shells, which wasn't calculated. This hybrid's light, as it's calculated here, wasn't checked against measurement.", "Where Hf has a partly filled d or f shell, its levels are less sure, since its starting structures and spins come from semilocal functionals, and a hybrid too can misplace such a shell.", "HSE06 often makes so wide a gap too narrow, by a few tenths of an eV or, in the widest, by over 2 eV, so levels may lie further from one edge or both than is given, and one just inside the true gap may be missed."], "on DD-RSH-CAM": ["Our DFT code then relaxed the perfect cell and five of the defect's structures in DD-RSH-CAM, on the same lattice. The perfect cell's atoms moved by up to 0.02 Å, which gained 0.08 eV, and the defect's structures were given the same moves beforehand. The valence-band top and the gap of 8.08 eV are DD-RSH-CAM's by our DFT code for the crystal's own cell, whose atoms were relaxed likewise, but on a k-mesh and with its symmetry kept. That widened the gap by 0.01 eV. DD-RSH-CAM's share of exact exchange falls from 100% at short range to 29% at long range, which is the inverse of the crystal's electronic permittivity, and is half way between at 0.3 Å.", "At each structure's end our DFT code searched for a lower electronic state, with the net spin free. The atoms were held in that search, so it can miss a state that is lower only once they have moved. For the states that count it found none more than 0.03 eV lower.", "At a charge of −1 the defect was also relaxed from the structure and spin that it has in HSE06, which gave no clearly lower state that it holds tightly.", "With r²SCAN, VASP also relaxed the states that are stable or nearly so in a larger supercell, of 160 atoms whose images lie 12.0 Å apart, and corrected them likewise. That changed their energies by −0.02 eV at +1 and −0.03 eV at 0. DD-RSH-CAM wasn't run in that cell, and its energies at those charges are given the same changes. Any other charge takes the change of the nearest one that was repeated without a trapped carrier. Where its own electron is spread and not trapped, that state takes the change of the one without it.", "As the Fermi level rises through the gap, the defect's charge goes from +1 to 0, then −1. (+1/0) lies 6.68 eV above the valence-band top and 1.40 eV below the conduction-band bottom. (0/−1) lies 7.64 eV above the valence-band top and 0.44 eV below the conduction-band bottom.", "Counting from the valence-band top, the study from r²SCAN's energies, in HSE06's gap of 6.3 eV, has (+1/0) at 4.95 eV. That puts (+1/0) 1.30 eV below HSE06's conduction-band bottom. That study's energy at a charge of 0 isn't plain r²SCAN's, whose self-interaction tends to spread a carrier. The trapped electron's energy is taken from its orbital, as calculated in the same structure without that carrier. Not all of that study's levels are settled.", "At a charge of +1, it has 8 O at 2.18 to 2.36 Å, where Y had 8 O at 2.30 to 2.46 Å. At a charge of 0, with one unpaired electron and 62% of the atoms' spin on one Hf, it has 8 O at 2.25 to 2.42 Å, where Y had 8 O at 2.30 to 2.46 Å. At a charge of −1, it has 8 O at 2.19 to 2.65 Å, where Y had 8 O at 2.30 to 2.46 Å, and lies 0.3 Å off the site.", "The defect's own relaxation in DD-RSH-CAM gained 0.01 eV at +1, 0.02 eV at 0 and 0.29 eV at −1. With self-interaction taken out, the study in r²SCAN traps an electron 1.30 eV from the conduction-band bottom, at a charge of 0. Methods can differ by half an eV or more on such a carrier, even on one structure.", "At a charge of 0 the defect can capture a hole from the valence-band top, which frees 6.68 eV. The atoms then move, by 1.5 amu^½ Å in mass-weighted distance, and give 1.09 eV to phonons, so the emission peaks at 5.59 eV. Of that relaxation, 0.45 eV is the correction for the cell's size, mostly for the ions' polarisation beyond it. The motion and its forces are only those within the cell. By the forces that set off that motion, the phonons' mean energy is 75 meV, and so the Huang–Rhys factor is 15. That makes the band 0.67 eV wide at half its height in the cold, and 0.71 eV at 300 K. The two states' parabolas cross 7.2 eV up, which is the classical barrier to capture without light. Any error in DD-RSH-CAM's gap passes into these energies. Stiff modes rule the phonons' mean energy, so the Huang–Rhys factor is a lower bound. This isn't the light of a transition within Hf's own d or f shells, which wasn't calculated. This hybrid's light, as it's calculated here, wasn't checked against measurement.", "Where Hf has a partly filled d or f shell, its levels are less sure, since its starting structures and spins come from semilocal functionals, and a hybrid too can misplace such a shell.", "No starting structure put a second electron into the first one's distortion, so a state with two may lie lower than any here, which would deepen its level or add one.", "In the study in r²SCAN, the last electron at a charge of −1 is bound hardly more deeply, if at all, than one that traps itself in the perfect crystal, which gains perhaps 0.25 eV with its self-interaction avoided. So it may belong or pass to the host, and that charge may not be stable. In our tests on oxides of Zn, Cd or main-group metals, DD-RSH-CAM's gap was usually wider than the measured one, in nine of them by 0.7 eV on average. So this gap may be too wide, and levels may lie nearer one edge or both than is given."]}, "run_times": ["HSE06 single point, with a search for lower states, in our DFT code, 2 runs (80 atoms): 205 to 316 s each on 8 vCPUs (AMD EPYC, Intel Xeon).", "HSE06 relaxation, with a search for lower states, in our DFT code, 6 runs (80 atoms): 130 to 2,074 s each on 8 vCPUs (AMD EPYC, Intel Xeon).", "HSE06 band edges of the host in our DFT code (80 atoms): 66 s on 16 vCPUs (AMD EPYC).", "HSE06 relaxation of the host's own cell in our DFT code (80 atoms): 94 s on 8 vCPUs (AMD EPYC).", "HSE06 band edges of the host in our DFT code (80 atoms): 434 s on 8 vCPUs (Intel Xeon).", "DD-RSH-CAM single point, with a search for lower states, in our DFT code, 2 runs (80 atoms): 308 to 325 s each on 8 vCPUs (AMD EPYC, Intel Xeon).", "DD-RSH-CAM relaxation, with a search for lower states, in our DFT code, 6 runs (80 atoms): 237 to 1,657 s each on 8 vCPUs (AMD EPYC, Intel Xeon).", "DD-RSH-CAM band edges of the host in our DFT code (80 atoms): 80 s on 16 vCPUs (AMD EPYC).", "DD-RSH-CAM relaxation of the host's own cell in our DFT code (80 atoms): 570 s on 8 vCPUs (Intel Xeon).", "DD-RSH-CAM band edges of the host in our DFT code (80 atoms): 540 s on 8 vCPUs (Intel Xeon).", "HSE06 single point of a reference in our DFT code, 2 runs (2 atoms): 32 to 61 s each on 8 vCPUs (AMD EPYC).", "r²SCAN single point, with a search for lower states, in our DFT code, 3 runs (80 atoms): 51 to 157 s each on 8 vCPUs (Intel Xeon).", "r²SCAN single point of a reference in our DFT code, 2 runs (2 atoms): 7 to 11 s each on 8 vCPUs (AMD EPYC, Intel Xeon)."]}